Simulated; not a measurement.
{"formula": "Gd2Si2O7", "space_group": "Pnma", "property": "infrared spectrum", "method": {"name": "PBEsol, from the harmonic vibrations at Γ and the Born charges", "program": "dft", "known_error": "In our tests of r²SCAN on 200 measured infrared and Raman lines of 41 crystals, half of the frequencies were within 1.6% and nine in ten within 7%, soft ones worst, but no intensity was compared with a measurement; none of those tests was in PBEsol."}, "notes": ["By symmetry, the optical modes are 19Ag + 14B1g + 19B2g + 14B3g, seen in Raman spectra alone; 18B1u + 13B2u + 18B3u, seen in infrared spectra alone; and 14Au, seen in neither.", "The lines are at their harmonic, transverse frequencies. Stability away from Γ wasn't calculated. Only some are described one by one, mostly the strongest. Intensities are areas, averaged over directions and for a mole of the formula as it's written. A relative one has the largest as 100, and is null where symmetry forbids the line. Brackets give the direction of the field that is absorbed. Only the main shares of the kinetic energy are given. A line with no motion named may still stretch bonds.", "The remaining notes are on the crystal's structure and ground state.", "The gap in r²SCAN is typically 20 to 30% too narrow, by our tests.", "r²SCAN can choose the wrong magnetic order, or give one to a crystal that really has none."], "caution": "The crystal's structure or ground state is in some doubt; see the notes after the results.", "structure": {"cell": {"a": 13.864, "b": 8.291, "c": 5.066}, "sites": [["Gd", "8d", 0.1255, 0.0082, 0.1617], ["Si", "4c", 0.18, 0.25, 0.6233], ["Si", "4c", 0.461, 0.25, 0.1236], ["O", "4c", 0.0796, 0.25, 0.442], ["O", "4c", 0.1546, 0.25, 0.9328], ["O", "4c", 0.4011, 0.25, 0.8503], ["O", "8d", 0.0471, 0.584, 0.7891], ["O", "8d", 0.2317, 0.0883, 0.5162]], "relaxed_in": "r²SCAN", "starting_structure": "a measured one from the Crystallography Open Database"}, "values": {"infrared_active_lines": 49, "strongest_line_cm-1": 921, "its_intensity_km_per_mol": 1073, "total_intensity_km_per_mol": 8871, "highest_polar_longitudinal_frequency_cm-1": 1037, "lines": [{"frequency_cm-1": 64, "symmetry": "B3u (∥ a)", "relative_intensity": 0, "raman_active": false, "kinetic_energy": "Gd 71%, O 18%"}, {"frequency_cm-1": 211, "symmetry": "B1u (∥ c)", "relative_intensity": 31, "raman_active": false, "kinetic_energy": "O 62%, Gd 25%"}, {"frequency_cm-1": 459, "symmetry": "B3u (∥ a)", "relative_intensity": 56, "raman_active": false, "kinetic_energy": "O 66%, Si 34%", "motion": "bends Si₂O₇ groups"}, {"frequency_cm-1": 812, "symmetry": "B3u (∥ a)", "relative_intensity": 61, "raman_active": false, "kinetic_energy": "O 88%", "motion": "stretches Si–O"}, {"frequency_cm-1": 921, "symmetry": "B2u (∥ b)", "relative_intensity": 100, "raman_active": false, "kinetic_energy": "O 57%, Si 43%", "motion": "stretches Si–O antisymmetrically"}, {"frequency_cm-1": 922, "symmetry": "B1u (∥ c)", "relative_intensity": 67, "raman_active": false, "kinetic_energy": "O 61%, Si 39%", "motion": "stretches Si–O antisymmetrically"}, {"frequency_cm-1": 932, "symmetry": "B2u (∥ b)", "relative_intensity": 52, "raman_active": false, "kinetic_energy": "O 56%, Si 44%", "motion": "stretches Si–O antisymmetrically"}, {"frequency_cm-1": 949, "symmetry": "B1u (∥ c)", "relative_intensity": 76, "raman_active": false, "kinetic_energy": "O 56%, Si 44%", "motion": "stretches Si–O antisymmetrically"}, {"frequency_cm-1": 951, "symmetry": "B3u (∥ a)", "relative_intensity": 45, "raman_active": false, "kinetic_energy": "O 69%, Si 31%", "motion": "stretches Si–O antisymmetrically"}, {"frequency_cm-1": 1013, "symmetry": "B1g", "relative_intensity": null, "raman_active": true, "kinetic_energy": "O 55%, Si 45%", "motion": "stretches Si–O antisymmetrically"}], "all_absorbing_lines_cm-1": [64, 87, 108, 130, 143, 173, 174, 174, 177, 181, 183, 186, 211, 217, 231, 235, 238, 243, 286, 306, 318, 347, 360, 381, 383, 399, 419, 426, 439, 459, 477, 497, 499, 520, 551, 601, 614, 812, 839, 877, 880, 921, 922, 925, 932, 949, 951, 987, 1009], "their_relative_intensities": [0, 0, 0, 2, 0, 29, 9, 6, 10, 15, 12, 0, 31, 3, 0, 30, 17, 4, 2, 4, 0, 2, 1, 2, 2, 22, 6, 1, 24, 56, 8, 13, 25, 21, 19, 6, 1, 61, 30, 0, 1, 100, 67, 3, 52, 76, 45, 8, 0]}, "ground_state": {"method": "r²SCAN", "program": "dft", "energy_above_hull_meV_per_atom": 0, "magnetic_order": "antiferromagnetic", "kind_of_order_is_decided_in_this_method": false}, "notes_on_the_results": {"notes": ["Perturbation theory here doesn't take r²SCAN with spin, so the crystal was relaxed again in PBEsol. These results are for that crystal, and the structure that is given is the one from which it began. The new cell is 1.1% smaller, and its gap on the k-mesh is 3.53 eV.", "The Born charges, as means over directions and each element's atoms, are 4.01 for Gd, 3.24 for Si and −2.07 for O.", "The remaining notes are on the crystal's structure and ground state.", "The crystal's relaxation began in space group Pna2_1 with 44 atoms in the primitive cell, and ended within 0.03 Å of the higher symmetry of space group Pnma.", "The magnetic order is undecided, since the lowest states are too close to rank with confidence."]}, "run_times": {"this_property": ["PBEsol single point (44 atoms, 24 k-points, spin-polarised): 2.7 min on 4 vCPUs (Intel Xeon).", "PBEsol single point (44 atoms, 72 k-points, spin-polarised): 81 s on 16 vCPUs (AMD EPYC).", "PBEsol relaxation (44 atoms, 24 k-points, spin-polarised, 7 steps): 6.4 min on 16 vCPUs (AMD EPYC).", "PBEsol single point with band energies, 2 runs (44 atoms, 72 k-points, spin-polarised): 2.2 min (bands at 32 k-points) and 3.3 min (bands at 78 k-points) on 16 vCPUs (AMD EPYC).", "PBEsol DFPT Γ-point phonons, permittivity and Born charges with their ground state (44 atoms, 24 k-points, spin-polarised): 1.7 h on 16 vCPUs (AMD EPYC).", "Together these used 31 vCPU-hours."]}}